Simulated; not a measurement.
{"formula": "Sc4PdPt5", "space_group": "C2/m", "property": "relaxed structure and formation energy", "method": {"name": "r²SCAN", "program": "our DFT code", "known_error": "On alloys and other crystals with few anions or none in our tests, it missed measured formation enthalpies by 0.05 eV per atom and volumes by 1.5% on average. Its competing phases and elements may have used any of our builds. Put on one zero, their energies agreed within 0.13 meV per atom in nine of ten, but about one magnetic run in fifty ended in another state."}, "notes": ["A learned potential took the relaxation's first steps, and DFT finished it. No distortion of lower symmetry was looked for, except any that an order of spins or orbitals brings, so the crystal may be unstable against one.", "The values with spin–orbit coupling rest on a further run, with no atom moved. All the others leave it out. In our tests on six compounds, our DFT code and VASP differed by 0.01 eV per atom on average in the coupling's effect on the formation energy.", "The hull is built from a list of measured and predicted phases of these elements, in the same method. Most of those were relaxed by a learned potential and then loosely by DFT, which in a few left the potential's cell as it was.", "In our tests the cohesive energies of 22 transition metals missed by 0.4 eV per atom on average, and a compound carries its elements' errors in proportion.", "The states at the Fermi level are averaged over about 0.1 eV.", "A label such as Sc1 counts that element's sites, in the structure's order.", "The formation energy is relative to hcp Sc (ferromagnetic in r²SCAN, unlike the real metal; the moments lower that metal by about 40 meV per Sc atom), fcc Pd (ferromagnetic in r²SCAN, unlike the real metal; the moments lower that metal by about 10 meV per Pd atom) and fcc Pt.", "Our list of phases has no other structure of this formula, so none was compared."], "values": {"formation_energy_eV_per_atom": -1.18, "energy_above_hull_meV_per_atom": 38, "cohesive_energy_eV_per_atom": 6.04, "band_gap_eV": 0.0, "states_at_fermi_level_per_eV_per_atom": 0.52, "unenhanced_sommerfeld_coefficient_mJ_per_K2_per_mol_of_atoms": 1.23, "density_g_per_cm3": 11.86, "volume_Å3_per_atom": 17.67, "magnetic_order": "none", "formation_energy_with_spin_orbit_eV_per_atom": -1.151, "band_gap_with_spin_orbit_eV": 0.0, "states_at_fermi_level_with_spin_orbit_per_eV_per_atom": 0.55, "dimensions_of_bonding": 3, "is_polar": false, "nearest_neighbours_Å": {"Sc–Pt": 2.69, "Pd–Pt": 2.7}, "neighbours": {"Sc1": "7 Pt at 2.70 to 2.96 Å, 1 Pd at 2.92 Å and 7 Sc at 3.43 to 3.64 Å", "Sc2": "8 Pt at 2.69 to 3.04 Å, 2 Pd at 3.09 Å and 5 Sc (1 at 3.43, 2 at 3.56 and 2 at 3.64 Å)", "Pd": "6 Pt (2 at 2.70 and 4 at 2.74 Å) and 6 Sc (2 at 2.92 and 4 at 3.09 Å)", "Pt1": "2 Pd at 2.70 Å, 4 Pt at 2.79 Å and 6 Sc (2 at 2.92 and 4 at 3.04 Å)", "Pt2": "7 Sc at 2.73 to 2.96 Å and 3 Pt (2 at 2.81 and 1 at 3.15 Å)", "Pt3": "5 Sc at 2.69 to 2.78 Å, 2 Pd at 2.74 Å and 3 Pt (2 at 2.79 and 1 at 3.15 Å)"}, "lowest_mixture_of_other_formulas": [{"formula": "ScPt", "space_group": "Cmcm", "share_of_atoms": 0.467, "formation_energy_eV_per_atom": -1.32, "structure_is_from": "OQMD"}, {"formula": "ScPt2", "space_group": "I4_1/amd", "share_of_atoms": 0.4, "formation_energy_eV_per_atom": -1.218, "structure_is_from": "Alexandria"}, {"formula": "ScPd3", "space_group": "Pm-3m", "share_of_atoms": 0.133, "formation_energy_eV_per_atom": -0.867, "structure_is_from": "the Materials Project"}], "energy_above_that_mixture_meV_per_atom": 38}, "structure": {"cell": {"a": 15.156, "b": 4.383, "c": 5.396, "beta": 99.54}, "sites": [["Sc", "4i", 0.1733, 0, 0.3295], ["Sc", "4i", 0.3886, 0, 0.2095], ["Pd", "2a", 0, 0, 0], ["Pt", "2c", 0, 0, 0.5], ["Pt", "4i", 0.2339, 0, 0.8358], ["Pt", "4i", 0.4318, 0, 0.7277]], "relaxed_in": "r²SCAN", "before_relaxation": {"source": "a calculated one from the Alexandria database", "space_group": "C2/m", "cell": {"a": 15.121, "b": 4.425, "c": 5.445, "beta": 99.96}, "sites": [["Sc", "4i", 0.1746, 0, 0.3292], ["Sc", "4i", 0.3894, 0, 0.2095], ["Pd", "2a", 0, 0, 0], ["Pt", "2c", 0, 0, 0.5], ["Pt", "4i", 0.2329, 0, 0.8359], ["Pt", "4i", 0.4298, 0, 0.7257]]}}, "notes_on_the_results": {"notes": ["The ScPt in the mixture lies 15 meV per atom below a measured form, which is in space group Pm-3m (COD 1523662).", "No lower state came from starting with parallel or opposed spins."]}, "run_times": {"relaxation_and_ground_state": ["The learned potential PET-MAD, first guess at the structure, which DFT may not use (10 atoms): 14 s on 4 vCPUs (AMD EPYC).", "Our DFT code, r²SCAN single point, 3 runs (10 atoms): from 14 s (192 k-points, light settings) to 16 s (60 k-points, spin-polarised) on 4 vCPUs (AMD EPYC), summing to 45 s.", "Our DFT code, r²SCAN single point, 9 runs: from 10 s (10 atoms, 192 k-points, spin-polarised, light settings) to 19 s (20 atoms, 96 k-points, spin-polarised, light settings) on 16 vCPUs (AMD EPYC), summing to 2.0 min.", "Our DFT code, r²SCAN relaxation (10 atoms, 240 k-points, 5 steps): 14 s on 16 vCPUs (AMD EPYC).", "Our DFT code, r²SCAN single point with band energies (10 atoms, 288 k-points, bands at 353 k-points): 18 s on 16 vCPUs (AMD EPYC).", "Our DFT code, r²SCAN single point with density of states (10 atoms, 120 k-points, 960-point k-mesh for the density of states): 13 s on 16 vCPUs (AMD EPYC).", "Our DFT code, r²SCAN+SOC single point with density of states (10 atoms, 120 k-points, 960-point k-mesh for the density of states): 47 s on 16 vCPUs (AMD EPYC).", "Together these used 61 vCPU-minutes."]}}